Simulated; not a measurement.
{"formula": "Y3Rh4In4", "space_group": "Immm", "property": "electric field gradients and quadrupole couplings", "method": {"name": "r²SCAN", "program": "dft", "known_error": "In our tests on 74 crystals, 83 quadrupole couplings of various elements lay typically 10% from the measured ones, and within 25% four times in five, though small ones can be far off."}, "notes": ["The gradients are for atoms at rest. Vzz is the tensor's principal value of largest size. A coupling is the size of eQVzz/h, for the isotope's tabulated quadrupole moment Q (Stone, IAEA, INDC(NDS)-0833, 2021). A site's number counts its element's sites in the structure's order.", "Spin–orbit coupling is left out, which can move the gradients at and beside In. In our tests it moved some heavy elements' by next to nothing, and Bi's in Bi₂Se₃ by over half."], "caution": "Some of these results are doubtful; see the notes after them.", "structure": {"cell": {"a": 4.078, "b": 7.898, "c": 14.382}, "sites": [["Y", "2a", 0, 0, 0], ["Y", "4j", 0.5, 0, 0.3817], ["Rh", "4h", 0, 0.1741, 0.5], ["Rh", "4i", 0, 0, 0.2318], ["In", "8l", 0, 0.3063, 0.3313]], "relaxed_in": "r²SCAN", "starting_structure": "a calculated one from the Alexandria database"}, "values": {"sites": {"Y1": {"Vzz_1e21_V_per_m2": -2.21, "asymmetry": 0.85}, "Y2": {"Vzz_1e21_V_per_m2": 8.62, "asymmetry": 0.88}, "Rh1": {"Vzz_1e21_V_per_m2": 7.53, "asymmetry": 0.55}, "Rh2": {"Vzz_1e21_V_per_m2": 2.36, "asymmetry": 0.35}, "In": {"Vzz_1e21_V_per_m2": -9.25, "asymmetry": 0.02, "Vzz_axis": "at 29° to its shortest bond (to Rh)", "isotope": "115In", "quadrupole_coupling_size_MHz": 173, "highest_NQR_line_MHz": 28.8}}}, "ground_state": {"method": "r²SCAN", "program": "dft", "energy_above_hull_meV_per_atom": 98, "magnetic_order": "none"}, "notes_on_the_results": {"notes": ["Among the atoms of In, Vzz lies along 2 different directions.", "By Löwdin's projections, In's p orbital along the axis of Vzz holds 0.79 electrons, and the two across it 0.71 each on average. These counts move charge from anions to cations, so they compare only between sites with like neighbours, and to about 0.03 electron. In our tests an imbalance of under 0.2 electron followed the gradient poorly.", "At Y1, Y2, Rh1 and Rh2, a coarser mesh of k-points may change the gradient by up to a quarter, or by 0.04 × 10²¹ V/m² where it is small.", "Where the asymmetry is near 1, Vzz's sign and axis say little."]}, "run_times": {"this_property": ["r²SCAN single point with electric field gradients (11 atoms, 960 k-points): 10 s on 16 vCPUs (AMD EPYC).", "r²SCAN single point with electric field gradients (11 atoms, 384 k-points): 51 s on 4 vCPUs (Intel Xeon).", "r²SCAN single point (11 atoms, 384 k-points): 83 s on 4 vCPUs (Intel Xeon).", "Together these used 12 vCPU-minutes."]}}